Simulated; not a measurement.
{"material": "amorphous SiO₂/largely crystalline HfO₂ with an oxide layer of 75% B and 25% In", "family": "dipole layers between amorphous silica and largely crystalline hafnia", "design": {"dopant": "B", "codopant": "In", "share": 25}, "added_cations_1e14_per_cm2": {"B": 5.44, "In": 1.81}, "method": "Learned potentials made this structure. NEP89 quenched the two films, and PET-MAD relaxed them, and then, with every mass set to 25 u, melted the middle of the stack at 5000 K, held it at 3200 K for 4.5 ps, cooled it to 1400 K in 9 ps and then to 100 K, and relaxed it. r²SCAN at 500 eV (PAW, Γ point, dipole correction) then relaxed it for up to 12 steps, towards 0.12 eV/Å. Atoms tagged 0 stayed where the potentials put them, and those tagged 2 moved as one body. The undoped stacks' and crystalline oxides' values were calculated beforehand in the DFT code, with the same PAW files. A threshold shift is the vacuum step of a blank, which is the same stack with a layer of HfO₂, less this stack's.", "check_against_measurements": "This method missed its check: for six elements, differences between mean shifts were 0.32 V off, where 0.25 was allowed and predicting no change gives 0.44. That supports a large change's direction, and not its size. The other quantities are unchecked. No measured shift was compared for B. No measured shift was compared for In.", "limits": "There is no silicon channel, gate metal or fixed charge, and the layer was put at the interface by hand. The potentials have no explicit long-range electrostatics. PET-MAD's energies favour large dipoles more than r²SCAN's do, so it probably exaggerates differences between layers. The slab's free faces can set its gap. The melt's height is fixed by an assumed volume for each oxide, which the added thickness mostly repeats.", "note": "This is one small glass. Its step scatters from glass to glass by 0.6 to 1.2 V, depending on the layer, so only the mean of many is a prediction. A state's shares are as the DFT code divides it among the atoms, and another division would give other shares.", "zero_of_the_shifts": "The blank only adds HfO₂ to HfO₂, which should shift nothing, yet its vacuum step lies 0.26 ± 0.05 V from that of the stack with no layer, for an unknown cause. So the zero of these shifts is unsure by about that much, and those from the blank were mostly more negative than the measured ones. This layer's mean shift is negative from the blank and positive from the stack with no layer, so the calculation doesn't show which way it moves a threshold.", "threshold_shift_of_all_cells_V": {"mean": -0.153, "standard_error": 0.076, "cells": 126, "mean_from_the_stack_with_no_layer": 0.111}, "r2SCAN": {"vacuum_step_hafnia_less_silica_eV": -2.607, "slab_gap_eV": 3.748, "highest_filled_state_shares": {"Si": 0.01, "O": 0.95, "Hf": 0.01, "B": 0.02, "In": 0.01}, "lowest_empty_state_shares": {"Si": 0.0, "O": 0.4, "Hf": 0.6, "B": 0.0, "In": 0.0}, "threshold_shift_V": 0.913, "largest_force_left_eV_per_angstrom": 0.049, "dopants": {"B": {"effective_coordination_number": 2.94, "oxygen_bond_angstrom": 1.369, "share_of_its_oxygens_on_Si": 0.38, "share_of_its_oxygens_on_Hf": 0.38}, "In": {"effective_coordination_number": 4.53, "oxygen_bond_angstrom": 2.12, "share_of_its_oxygens_on_Si": 0.44, "share_of_its_oxygens_on_Hf": 0.56}}, "Si_O_Si_bridges": 43, "oxygens_on_one_Si": 10, "O_O_bonds": 0}, "structure_from_the_learned_potentials": {"cell_angstrom": [10.5, 10.5, 29.0], "elements": "Si O O O O O Si O O O O O Si Si O Si O O O Si O O O Si O Si Si Si O O Si Si O Si Si Si O O O Si Si O Si O O Si O O O O O Si O Si O O O O Si O Si O Si O O O O O O O O O O O O O O O Hf Hf O O O O O Hf Hf Hf Hf O O O O O O O Hf O Hf Hf O Hf O Hf Hf O O O O O Hf O O O O O O Hf O O O Hf O O Hf Hf O Hf O O Hf O Hf Hf O Hf O O O O O O Hf Hf B O O O O In B In O O O B B O O O B B O O", "tags": "11011111001111111000010010000111011000100000100000101010101000101110011111122212122121211121221121222221222111211212211212111112221221221112221111111111111111111111", "positions_angstrom": [[9.562, 2.277, 11.772], [0.093, 3.652, 15.475], [5.498, 1.942, 7.946], [3.982, 8.836, 14.06], [8.784, 3.635, 11.326], [3.549, 7.926, 10.054], [2.462, 6.816, 9.595], [3.873, 7.218, 18.055], [8.62, 5.064, 6.846], [3.021, 6.167, 8.152], [3.535, 1.207, 12.632], [6.447, 4.648, 11.568], [4.922, 8.549, 10.665], [5.947, 3.478, 12.6], [2.927, 6.787, 13.005], [6.833, 3.734, 15.511], [5.233, 7.713, 11.996], [2.45, 4.68, 5.943], [6.457, 4.384, 8.175], [3.416, 8.642, 6.407], [3.221, 0.674, 7.586], [8.092, 5.637, 9.537], [1.993, 8.897, 7.203], [6.089, 3.212, 7.123], [6.96, 3.545, 13.898], [8.752, 9.887, 7.468], [2.376, 6.126, 6.637], [6.188, 8.374, 7.958], [5.011, 3.895, 6.12], [3.822, 1.7, 10.058], [1.62, 6.11, 12.399], [4.57, 1.138, 11.396], [9.232, 0.253, 6.168], [7.97, 5.024, 11.062], [0.934, 3.443, 14.052], [0.744, 7.982, 7.729], [3.233, 3.182, 7.938], [9.786, 8.64, 7.64], [1.063, 7.582, 9.254], [7.53, 5.58, 7.962], [8.826, 3.444, 6.747], [0.48, 1.343, 7.786], [0.002, 1.269, 6.226], [3.533, 9.895, 5.376], [2.036, 5.825, 10.822], [3.462, 3.5, 6.339], [7.404, 2.807, 6.276], [4.726, 8.61, 7.34], [8.807, 0.345, 8.787], [3.287, 2.171, 5.432], [5.267, 6.484, 14.275], [3.953, 1.818, 8.487], [2.26, 2.651, 14.488], [2.821, 0.724, 5.979], [1.284, 4.814, 13.299], [9.991, 2.781, 5.819], [5.868, 2.077, 11.729], [9.069, 2.975, 8.289], [4.363, 7.43, 13.343], [6.768, 6.92, 7.54], [9.789, 1.638, 8.846], [0.836, 6.633, 6.799], [3.712, 2.202, 13.914], [7.237, 9.408, 7.294], [4.887, 10.109, 11.036], [10.285, 1.823, 10.373], [0.074, 2.595, 12.994], [3.229, 7.18, 5.726], [1.272, 0.677, 5.465], [8.594, 6.152, 12.053], [4.453, 3.538, 13.263], [6.104, 8.414, 9.562], [1.282, 3.458, 17.625], [9.041, 5.291, 19.895], [9.101, 0.154, 17.987], [10.126, 5.4, 23.574], [2.069, 5.405, 23.614], [7.637, 3.657, 21.806], [2.58, 1.82, 18.332], [0.921, 0.15, 23.194], [1.064, 8.926, 19.685], [10.163, 3.649, 21.617], [2.07, 8.899, 23.614], [6.616, 7.154, 17.77], [4.871, 5.411, 23.555], [10.471, 0.152, 19.483], [3.501, 8.904, 22.079], [10.468, 3.641, 19.553], [2.59, 5.656, 18.184], [2.856, 8.965, 16.16], [4.872, 1.911, 23.557], [3.825, 8.941, 19.929], [10.163, 7.151, 21.618], [4.912, 7.156, 21.597], [9.052, 1.997, 19.87], [6.329, 1.8, 19.689], [8.754, 5.407, 22.102], [1.07, 5.339, 19.598], [8.754, 1.907, 22.101], [0.921, 7.152, 23.196], [7.639, 7.159, 21.806], [6.162, 0.159, 23.189], [4.871, 8.908, 23.553], [2.569, 8.973, 18.129], [0.923, 3.651, 23.196], [2.383, 0.151, 21.796], [4.911, 3.654, 21.601], [6.605, 0.163, 17.73], [0.268, 7.023, 12.553], [3.799, 5.318, 19.864], [6.164, 3.658, 23.189], [7.332, 2.296, 16.164], [6.326, 5.523, 19.7], [7.311, 5.409, 23.618], [3.796, 1.972, 19.962], [2.386, 3.654, 21.799], [10.126, 8.907, 23.573], [7.92, 8.921, 18.141], [5.278, 4.007, 15.883], [2.073, 1.9, 23.613], [1.359, 7.204, 17.913], [6.164, 7.159, 23.186], [4.051, 3.409, 17.856], [1.122, 1.952, 19.769], [5.226, 7.226, 19.488], [7.804, 5.489, 18.214], [6.406, 8.92, 19.577], [3.502, 1.904, 22.082], [7.314, 1.91, 23.624], [7.635, 0.16, 21.807], [5.3, 3.658, 19.553], [7.311, 8.91, 23.619], [3.502, 5.406, 22.081], [5.214, 0.107, 19.478], [2.383, 7.154, 21.794], [8.753, 8.91, 22.1], [9.043, 8.918, 19.91], [3.859, 0.245, 18.036], [8.065, 8.686, 15.826], [4.91, 0.157, 21.6], [10.131, 1.901, 23.57], [10.162, 0.147, 21.614], [10.486, 7.18, 19.481], [7.77, 1.827, 18.181], [8.265, 0.27, 13.391], [8.685, 1.049, 12.332], [5.259, 8.979, 16.019], [8.854, 7.486, 13.963], [7.535, 5.133, 16.086], [6.548, 7.167, 15.617], [8.746, 8.715, 14.596], [6.091, 0.405, 15.595], [9.49, 3.666, 17.653], [4.428, 1.493, 15.158], [6.903, 3.677, 18.28], [0.131, 3.586, 16.822], [9.428, 6.895, 12.825], [9.109, 7.167, 18.026], [1.363, 0.236, 17.943], [9.165, 9.85, 13.966], [3.98, 8.934, 15.435], [4.176, 4.14, 16.612], [3.194, 5.024, 16.389], [6.998, 0.307, 13.805]]}, "structure_after_r2SCAN": {"cell_angstrom": [10.5, 10.5, 29.0], "elements": "Si O O O O O Si O O O O O Si Si O Si O O O Si O O O Si O Si Si Si O O Si Si O Si Si Si O O O Si Si O Si O O Si O O O O O Si O Si O O O O Si O Si O Si O O O O O O O O O O O O O O O Hf Hf O O O O O Hf Hf Hf Hf O O O O O O O Hf O Hf Hf O Hf O Hf Hf O O O O O Hf O O O O O O Hf O O O Hf O O Hf Hf O Hf O O Hf O Hf Hf O Hf O O O O O O Hf Hf B O O O O In B In O O O B B O O O B B O O", "tags": "11011111001111111000010010000111011000100000100000101010101000101110011111122212122121211121221121222221222111211212211212111112221221221112221111111111111111111111", "positions_angstrom": [[9.684, 2.389, 11.688], [0.245, 3.758, 15.237], [5.498, 1.942, 7.946], [4.222, 8.855, 13.81], [9.058, 3.826, 11.283], [3.549, 8.093, 9.95], [2.519, 6.908, 9.544], [4.324, 7.441, 17.736], [8.62, 5.064, 6.846], [3.021, 6.167, 8.152], [3.767, 1.26, 12.667], [6.623, 4.722, 11.412], [4.953, 8.577, 10.608], [6.137, 3.545, 12.424], [3.048, 6.706, 13.11], [7.222, 3.922, 15.248], [5.244, 7.555, 11.804], [2.45, 4.68, 5.943], [6.457, 4.384, 8.175], [3.416, 8.642, 6.407], [3.221, 0.674, 7.586], [8.206, 5.706, 9.461], [1.993, 8.897, 7.203], [6.089, 3.212, 7.123], [7.233, 3.624, 13.651], [8.752, 9.887, 7.468], [2.376, 6.126, 6.637], [6.188, 8.374, 7.958], [5.011, 3.895, 6.12], [3.851, 1.648, 10.061], [1.756, 6.176, 12.332], [4.704, 1.153, 11.356], [9.232, 0.253, 6.168], [8.15, 5.14, 10.981], [1.084, 3.468, 13.85], [0.744, 7.982, 7.729], [3.233, 3.182, 7.938], [9.786, 8.64, 7.64], [1.072, 7.595, 9.257], [7.53, 5.58, 7.962], [8.826, 3.444, 6.747], [0.48, 1.343, 7.786], [0.002, 1.269, 6.226], [3.533, 9.895, 5.376], [2.225, 5.919, 10.794], [3.462, 3.5, 6.339], [7.404, 2.807, 6.276], [4.726, 8.61, 7.34], [8.807, 0.345, 8.787], [3.287, 2.171, 5.432], [5.534, 6.545, 14.161], [3.953, 1.818, 8.487], [2.449, 2.807, 14.35], [2.821, 0.724, 5.979], [1.294, 4.815, 13.037], [9.991, 2.781, 5.819], [5.985, 2.154, 11.561], [9.069, 2.975, 8.289], [4.515, 7.37, 13.234], [6.768, 6.92, 7.54], [9.789, 1.638, 8.846], [0.836, 6.633, 6.799], [3.915, 2.355, 13.85], [7.237, 9.408, 7.294], [5.012, 10.105, 11.094], [10.369, 1.841, 10.328], [0.253, 2.493, 12.896], [3.229, 7.18, 5.726], [1.272, 0.677, 5.465], [8.736, 6.316, 11.94], [4.675, 3.645, 13.154], [6.158, 8.452, 9.549], [1.62, 3.601, 17.275], [9.527, 5.531, 19.593], [9.534, 0.386, 17.698], [10.637, 5.633, 23.261], [2.58, 5.638, 23.3], [8.148, 3.89, 21.492], [3.033, 2.036, 17.993], [1.432, 0.383, 22.881], [1.531, 9.152, 19.383], [10.674, 3.882, 21.304], [2.581, 9.132, 23.3], [7.049, 7.35, 17.464], [5.381, 5.644, 23.242], [10.934, 0.382, 19.168], [4.012, 9.137, 21.766], [10.941, 3.854, 19.259], [3.059, 5.886, 17.873], [3.145, 9.228, 15.879], [5.383, 2.144, 23.244], [4.308, 9.164, 19.625], [10.674, 7.384, 21.304], [5.422, 7.389, 21.284], [9.532, 2.218, 19.577], [6.798, 2.029, 19.4], [9.265, 5.64, 21.788], [1.557, 5.537, 19.27], [9.264, 2.14, 21.788], [1.432, 7.385, 22.883], [8.15, 7.392, 21.493], [6.673, 0.392, 22.876], [5.381, 9.142, 23.24], [3.009, 9.193, 17.848], [1.433, 3.884, 22.883], [2.894, 0.384, 21.482], [5.422, 3.888, 21.288], [7.028, 0.382, 17.458], [0.44, 7.142, 12.48], [4.287, 5.582, 19.567], [6.674, 3.891, 22.875], [7.722, 2.483, 15.896], [6.811, 5.749, 19.41], [7.821, 5.642, 23.305], [4.271, 2.195, 19.635], [2.896, 3.888, 21.486], [10.637, 9.14, 23.26], [8.376, 9.141, 17.838], [5.689, 4.206, 15.664], [2.583, 2.134, 23.3], [1.806, 7.42, 17.617], [6.674, 7.392, 22.872], [4.394, 3.732, 17.598], [1.616, 2.181, 19.466], [5.695, 7.441, 19.17], [8.257, 5.692, 17.908], [6.877, 9.135, 19.278], [4.013, 2.137, 21.768], [7.824, 2.144, 23.31], [8.146, 0.394, 21.494], [5.742, 3.893, 19.245], [7.821, 9.143, 23.306], [4.012, 5.639, 21.768], [5.678, 0.331, 19.177], [2.893, 7.387, 21.481], [9.264, 9.143, 21.787], [9.532, 9.139, 19.6], [4.317, 0.46, 17.735], [8.387, 8.958, 15.631], [5.421, 0.39, 21.287], [10.641, 2.134, 23.257], [10.672, 0.38, 21.301], [10.944, 7.394, 19.161], [8.21, 2.061, 17.897], [8.302, 0.438, 13.187], [8.602, 1.321, 12.191], [5.543, 9.147, 15.736], [9.006, 7.716, 13.777], [7.95, 5.32, 15.771], [6.886, 7.391, 15.33], [8.974, 8.971, 14.367], [6.285, 0.629, 15.458], [9.838, 3.892, 17.434], [4.6, 1.76, 15.18], [7.296, 3.901, 17.964], [0.434, 3.741, 16.559], [9.591, 7.051, 12.683], [9.552, 7.381, 17.72], [1.809, 0.463, 17.644], [9.31, 10.089, 13.675], [4.263, 9.084, 15.157], [4.553, 4.385, 16.309], [3.563, 5.244, 16.041], [7.044, 0.317, 13.633]]}, "run_times": ["melt and quench of 2 cells with the learned potential PET-MAD, 64 runs (164 atoms): 2,029 to 5,369 s each on 4 vCPUs (AMD EPYC, Intel Xeon).", "r²SCAN relaxation, 127 runs (164 atoms): 110 to 740 s each on 16 vCPUs (AMD EPYC, Intel Xeon).", "HSE06 single point, 4 runs (164 atoms): 589 to 679 s each on 16 vCPUs (AMD EPYC)."]}